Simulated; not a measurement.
{"formula": "La2O2(SO4)", "space_group": "C2/c", "property": "sound speeds, the Debye temperature, and rough estimates of the thermal conductivity", "method": {"name": "Christoffel's equation for sound, starting from the crystal as relaxed in PBE", "program": "dft", "run_in": "PBE", "by_quantity": ["Debye temperature, longitudinal speed of sound, transverse speed of sound: PBE, from the elastic constants"], "in_general": "The elastic constants, from strained cells in the ground state's own method, give the speeds and the Debye temperature. Cahill's model gives the conductivity of a glass, and Slack's formula a rough one for the crystal, with no scattering calculated and the anharmonicity guessed from Poisson's ratio. In our test on 51 measured crystals, with r²SCAN's elastic constants, Slack's was typically off by a factor of 2.6, either way. The ground state's own program gives the stresses. Our own scripts fit the elastic constants to them, and apply the published formulas."}, "structure": {"cell": {"a": 14.494, "b": 4.321, "c": 8.458, "beta": 107.12}, "sites": [["La", "8f", 0.1681, 0.0047, 0.0839], ["S", "4e", 0, 0.4399, 0.25], ["O", "8f", 0.0008, 0.2362, 0.3944], ["O", "8f", 0.0892, 0.3679, 0.7937], ["O", "8f", 0.2476, 0.487, 0.6239]], "relaxed_in": "PBE", "starting_structure": "a calculated one from the Materials Project"}, "values": {"longitudinal_sound_speed_of_a_polycrystal_in_km/s": 5.27, "shear_sound_speed_of_a_polycrystal_in_km/s": 2.61, "Debye_mean_of_the_sound_speeds_in_km/s": 2.91, "highest_sound_speed_in_any_direction_in_km/s": 5.55, "lowest_sound_speed_in_any_direction_in_km/s": 2.16, "acoustic_impedance_of_a_polycrystal_in_MRayl": 28.0, "Debye_temperature_from_the_elastic_constants_in_K": 359, "least_lattice_thermal_conductivity_at_300_K_by_Cahill's_model_in_W/(m_K)": 0.89, "lattice_thermal_conductivity_at_300_K_by_Slack's_formula_in_W/(m_K)": 1.8}, "notes_on_the_results": {"notes": ["Sound, from the elastic constants by the DFT code's PBE: in a polycrystal 5.27 km/s lengthwise and 2.61 in shear, from a bulk modulus of 99.4 GPa, a shear modulus of 36.2 GPa and a density of 5.33 g/cm³. Its acoustic impedance is 28.0 MRayl.", "The three waves' speeds in km/s are 5.20, 2.56 and 2.22 along a; 5.28, 3.25 and 2.16 along b; 5.28, 3.24 and 2.65 along c. Over all directions they range from 2.16 to 5.55.", "Debye temperature: 359 K, from a mean speed of 2.91 km/s, which is over the single crystal's directions and weights the slowest waves most.", "Cahill's model gives 0.89 W/(m K) at 300 K for the conductivity that its lattice would have as a glass, which is roughly the least that it could have.", "Slack's formula gives 1.8 W/(m K) at 300 K, for 18 atoms in the primitive cell and a Grüneisen parameter of 2.03, which is only guessed from Poisson's ratio, 0.34. No scattering of phonons was calculated."]}, "run_times": {"this_calculation": ["PBE relaxation in a fixed cell for the elastic constants, 9 runs (18 atoms, 80 k-points): from 8 s to 28 s (both of those: 5 steps) on 16 vCPUs, summing to 2.0 min."]}}